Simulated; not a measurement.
{"formula": "C14H10BrN3", "space_group": "Cc", "property": "band gap", "method": {"name": "HSE06, without phonons or spin–orbit coupling, but for the values that name the coupling", "program": "dft", "known_error": ""}, "notes": ["HSE06's band edges were sought on its k-mesh, at points where the ground state's bands lie at or near their edges, and where its own levels pointed to a narrower gap. So a place that symmetry doesn't fix is usually taken from those bands, and is only rough.", "Coordinates of k are in the reciprocal axes of the conventional cell."], "values": {"band_gap_eV": 2.8, "gap_type": "indirect", "valence_top_at": "near k = (0.5, 0, −0.33)", "conduction_bottom_at": "near k = (0.08, 0.02, 0.33)", "least_direct_gap_eV": 3.0, "least_direct_gap_at": "zone-boundary point k = (0.5, 0.5, −0.5)", "band_gap_with_spin_orbit_eV": 2.8}, "structure": {"cell": {"a": 4.089, "b": 20.8, "c": 14.17, "beta": 94.65}, "sites": [["C", "4a", 0, 0.0133, 0], ["C", "4a", 0.0024, 0.1431, 0.771], ["C", "4a", 0.0261, 0.2433, 0.4145], ["C", "4a", 0.1621, 0.0863, 0.1597], ["C", "4a", 0.1839, 0.2726, 0.765], ["C", "4a", 0.2019, 0.0144, 0.5737], ["C", "4a", 0.214, 0.1685, 0.8416], ["C", "4a", 0.2755, 0.0239, 0.1544], ["C", "4a", 0.3083, 0.2333, 0.8401], ["C", "4a", 0.3319, 0.079, 0.5681], ["C", "4a", 0.3757, 0.3175, 0.1963], ["C", "4a", 0.3843, 0.4243, 0.5045], ["C", "4a", 0.4676, 0.3872, 0.5843], ["C", "4a", 0.4715, 0.2526, 0.1938], ["H", "4a", 0.0524, 0.3113, 0.0752], ["H", "4a", 0.2259, 0.1143, 0.2231], ["H", "4a", 0.2544, 0.3228, 0.7633], ["H", "4a", 0.2329, 0.4048, 0.4452], ["H", "4a", 0.2438, 0.1095, 0.509], ["H", "4a", 0.3055, 0.1383, 0.9001], ["H", "4a", 0.3756, 0.2223, 0.1357], ["H", "4a", 0.3773, 0.3382, 0.5869], ["H", "4a", 0.4269, 0.0028, 0.2126], ["H", "4a", 0.4307, 0.4069, 0.2723], ["N", "4a", 0.0476, 0.4014, 0.133], ["N", "4a", 0.1583, 0.3411, 0.1264], ["N", "4a", 0.207, 0.2269, 0.4773], ["Br", "4a", 0.3731, 0.4659, 0.8875]], "relaxed_in": "r²SCAN+rVV10", "starting_structure": "a measured one from the Crystallography Open Database"}, "ground_state": {"method": "r²SCAN+rVV10", "program": "dft", "energy_above_hull_meV_per_atom": 311, "band_gap_eV": 2.18, "magnetic_order": "none"}, "notes_on_the_results": {"notes": ["Spin–orbit coupling doesn't change the gap in r²SCAN on this structure, and so is taken not to change HSE06's."]}, "run_times": {"this_property": ["HSE06 single point with band energies (56 atoms, 20 k-points, bands at 5 k-points): 61 s on 32 vCPUs (Intel Xeon).", "r²SCAN single point, 2 runs (56 atoms): 19 s (20 k-points) and 27 s (81 k-points) on 16 vCPUs (Intel Xeon).", "r²SCAN single point with band energies, 3 runs (56 atoms, 20 k-points): from 15 s (bands at 43 k-points) to 56 s (bands at 69 k-points) on 16 vCPUs, summing to 1.7 min.", "r²SCAN+SOC single point with band energies (56 atoms, 20 k-points, with a search for the band edges over many further k-points): 71 s on 16 vCPUs (AMD EPYC).", "Together these used 91 vCPU-minutes.", "Of these, the runs added for a study of the band edges with spin–orbit coupling (methods run: r²SCAN, r²SCAN+SOC) used 59 vCPU-minutes.", "A calculation may also rest on runs that weren't added for it."]}}